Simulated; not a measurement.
{"formula": "La2SiN3", "space_group": "Cmce", "property": "plasma frequency and Fermi velocity", "method": {"name": "r²SCAN", "program": "The DFT code and BoltzTraP2 26.3.1", "known_error": "In our tests on 28 metals, its plasma frequencies missed the measured ones by 13% in the median and were mostly too high, most of all in the magnets Fe and FeSn, at 1.7 and 2.6 times the measured."}, "notes": ["BoltzTraP2 interpolated the bands from 728 irreducible k-points. The sums over the Fermi surface are at 300 K, without spin–orbit coupling. The plasma frequency is Drude's, unscreened. All electrons are taken to have one mean free path λ, which isn't calculated. Correlations that make electrons heavier are left out."], "structure": {"cell": {"a": 5.465, "b": 10.934, "c": 12.015}, "sites": [["La", "8f", 0, 0.0592, 0.141], ["La", "8f", 0, 0.1391, 0.572], ["Si", "8f", 0, 0.2437, 0.3328], ["N", "8e", 0.25, 0.2764, 0.25], ["N", "8f", 0, 0.0847, 0.3615], ["N", "8f", 0, 0.1577, 0.9477]], "relaxed_in": "r²SCAN", "starting_structure": "a calculated one from the Alexandria database"}, "values": {"plasma_frequency_eV": 3.21, "rms_fermi_velocity_1e5_m_per_s": 4.4, "resistivity_times_mean_free_path_1e-16_ohm_m2": 21.9, "lowest_plasma_frequency_eV": 2.66, "highest_plasma_frequency_eV": 3.6, "resistivity_times_mean_free_path_along_best_axis_1e-16_ohm_m2": 17.6, "resistivity_times_mean_free_path_along_worst_axis_1e-16_ohm_m2": 29.0}, "ground_state": {"method": "r²SCAN", "program": "dft", "energy_above_hull_meV_per_atom": 35, "magnetic_order": "none"}, "notes_on_the_results": {"notes": ["The plasma frequency is 3.60 eV along a, 3.29 along b and 2.66 along c, with a root mean square of 3.21. On their own k-mesh, these sums have 0.31 states per eV and atom at the Fermi level.", "The resistivity times λ is 17.6 × 10⁻¹⁶ Ω m² along a, 21.8 along b and 29.0 along c, with a harmonic mean of 21.9."]}, "run_times": {"this_property": ["r²SCAN single point with band energies, 7 runs (24 atoms, 144 k-points): from 18 s (bands at 50 k-points) to 78 s (bands at 728 k-points) on 16 vCPUs (AMD EPYC), summing to 6.3 min.", "BoltzTraP2, band interpolation and Boltzmann transport, 4 runs (24 atoms): from 3 s (6 bands, 50 irreducible k-points) to 5 s (8 bands, 728 irreducible k-points) on 4 vCPUs (AMD EPYC), summing to 16 s.", "Together these used 1.7 vCPU-hours."]}}